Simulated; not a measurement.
{"formula": "C22H14", "space_group": "P2_1", "property": "relaxed structure and formation energy", "method": {"name": "r²SCAN+rVV10", "program": "dft", "known_error": "On molecular and organic crystals with hydrogen in our tests, none with a Hubbard U, it put 14 formation energies 0.1 eV per atom below their measured enthalpies, and made volumes 5% too small, on average. Its competing phases and elements may have used any of our builds. Put on one zero, their energies agreed within 0.13 meV per atom in nine of ten, but about one magnetic run in fifty ended in another state."}, "notes": ["A learned potential took the relaxation's first steps, and DFT finished it. No distortion of lower symmetry was looked for, except any that an order of spins or orbitals brings, so the crystal may be unstable against one.", "The hull is built from a list of measured and predicted phases of these elements, in the same method. Most of those were relaxed by a learned potential and then loosely by DFT, which in a few left the potential's cell as it was.", "The formation energy leaves out zero-point energy, which matters with so much hydrogen.", "The cohesive energy is relative to free atoms, and not to free molecules.", "An organic compound can lie far above the hull and still keep, since its bonds change only over high barriers.", "The groups are judged by their atoms' distances, and leave out bonds to metals.", "A label such as C1 counts that element's sites, in the structure's order.", "The formation energy is relative to graphite and H₂ molecules.", "Our list of phases has no other structure of this formula, so none was compared.", "In a crystal of molecules, the gap in r²SCAN+rVV10 was typically 35 to 45% narrower than by G₀W₀ in our tests."], "values": {"formation_energy_eV_per_atom": 0.01, "energy_above_hull_meV_per_atom": 135, "cohesive_energy_eV_per_atom": 5.61, "band_gap_eV": 2.41, "gap_is_direct": true, "least_direct_gap_eV": 2.41, "density_g_per_cm3": 1.4, "volume_Å3_per_atom": 9.17, "magnetic_order": "none", "covalent_groups_of_non_metals_per_formula_unit": {"C22H14": 1}, "dimensions_of_bonding": 0, "is_polar": true, "nearest_neighbours_Å": {"C–H": 1.08, "C–C": 1.36}, "neighbours": {"C1, C2, C3, C4, C6, C7, C12, C13, C14, C17, C18, C20, C21 and C22": "1 H at 1.08 to 1.09 Å and 2 C at 1.36 to 1.43 Å (C–C–C 120 to 122°)", "C5, C8, C9, C10, C11, C15, C16 and C19": "3 C at 1.41 to 1.45 Å", "H1, H2, H3, H4, H5, H6, H7, H8, H9, H10, H11, H12, H13 and H14": "1 C at 1.08 to 1.09 Å"}, "lowest_mixture_of_other_formulas": [{"formula": "C", "share_of_atoms": 0.514}, {"formula": "CH4", "space_group": "I-43m", "share_of_atoms": 0.486, "formation_energy_eV_per_atom": -0.258, "structure_is_from": "the Materials Project"}], "energy_above_that_mixture_meV_per_atom": 135}, "measured": ["Measured at 150 K: a = 8.408 Å, b = 6.082 Å, c = 13.429 Å and β = 90.02° (Mahns et al., Crystal Growth & Design, 2014; COD 4510041). The relaxed volume is 3.8% smaller. In the measured cell, the relaxed fractional coordinates put every atom but H within 0.06 Å of its measured place, and every H within 0.21 Å. A measured place of H is often rough, above all where it was found with X-rays, which hardly see H and put it too near the atom that it is bonded to.", "Measured: optical gap 3.2 eV (20 K, transmission EELS).", "Measured: volume 9.80 Å³/atom (diffraction)."], "structure": {"cell": {"a": 8.33, "b": 5.948, "c": 13.329, "beta": 89.36}, "sites": [["C", "2a", -0.0002, 0.0104, 0.1569], ["C", "2a", 0.0381, 1.0091, 0.2573], ["C", "2a", 0.0534, 0.8377, 0.0931], ["C", "2a", 0.1269, 1, 0.4712], ["C", "2a", 0.1291, 0.8336, 0.2991], ["C", "2a", 0.1419, 0.6631, 0.1317], ["C", "2a", 0.1702, 0.9957, 0.5698], ["C", "2a", 0.1718, 0.8265, 0.4039], ["C", "2a", 0.1796, 0.656, 0.2345], ["C", "2a", 0.2604, 0.6423, 0.4414], ["C", "2a", 0.2614, 0.817, 0.6099], ["C", "2a", 0.2682, 0.4741, 0.275], ["C", "2a", 0.2682, 0.9846, 0.783], ["C", "2a", 0.3064, 0.467, 0.374], ["C", "2a", 0.3051, 0.6372, 0.5454], ["C", "2a", 0.3082, 0.8129, 0.7141], ["C", "2a", 0.3156, 0.9729, 0.8818], ["C", "2a", 0.3959, 0.4555, 0.585], ["C", "2a", 0.3982, 0.6267, 0.7498], ["C", "2a", 0.4047, 0.7885, 0.9163], ["C", "2a", 0.4408, 0.4507, 0.6827], ["C", "2a", 0.4451, 0.6184, 0.8509], ["H", "2a", -0.0033, 0.1464, 0.3039], ["H", "2a", 0.025, 0.8423, 0.014], ["H", "2a", 0.0728, 0.6465, 0.8721], ["H", "2a", 0.0577, 0.1419, 0.4449], ["H", "2a", 0.1334, 0.1338, 0.6176], ["H", "2a", 0.1845, 0.5275, 0.0838], ["H", "2a", 0.199, 0.129, 0.7595], ["H", "2a", 0.2818, 0.1067, 0.9332], ["H", "2a", 0.3059, 0.3397, 0.2252], ["H", "2a", 0.3739, 0.3242, 0.4008], ["H", "2a", 0.4307, 0.3171, 0.5371], ["H", "2a", 0.4403, 0.7789, 0.9942], ["H", "2a", 0.4847, 0.975, 0.1249], ["H", "2a", 0.4904, 0.8101, 0.2889]], "relaxed_in": "r²SCAN+rVV10", "before_relaxation": {"source": "a measured one from the Crystallography Open Database", "space_group": "P2_1", "cell": {"a": 8.408, "b": 6.082, "c": 13.429, "beta": 90.02}, "sites": [["C", "2a", 0.0008, 0, 0.1587], ["C", "2a", 0.0383, 0.9987, 0.2579], ["C", "2a", 0.0538, 0.8325, 0.096], ["C", "2a", 0.1274, 0.9897, 0.4717], ["C", "2a", 0.1287, 0.8268, 0.2999], ["C", "2a", 0.1411, 0.6628, 0.1344], ["C", "2a", 0.1702, 0.9853, 0.5692], ["C", "2a", 0.1721, 0.82, 0.4049], ["C", "2a", 0.1785, 0.6545, 0.2362], ["C", "2a", 0.2606, 0.6415, 0.4424], ["C", "2a", 0.2617, 0.8101, 0.6096], ["C", "2a", 0.2672, 0.4776, 0.2771], ["C", "2a", 0.2696, 0.9744, 0.7819], ["C", "2a", 0.3054, 0.4701, 0.3749], ["C", "2a", 0.3051, 0.6364, 0.5457], ["C", "2a", 0.3096, 0.8068, 0.7136], ["C", "2a", 0.3166, 0.9634, 0.8793], ["C", "2a", 0.3962, 0.4594, 0.5861], ["C", "2a", 0.3993, 0.6258, 0.7495], ["C", "2a", 0.4061, 0.7845, 0.9139], ["C", "2a", 0.4405, 0.4542, 0.6826], ["C", "2a", 0.4458, 0.6194, 0.8497], ["H", "2a", 0.0029, 0.1156, 0.2992], ["H", "2a", 0.0293, 0.8363, 0.027], ["H", "2a", 0.0618, 0.6162, 0.8677], ["H", "2a", 0.0659, 0.1095, 0.4477], ["H", "2a", 0.1383, 0.1024, 0.6115], ["H", "2a", 0.1769, 0.5489, 0.0915], ["H", "2a", 0.209, 0.0968, 0.7599], ["H", "2a", 0.2884, 0.078, 0.924], ["H", "2a", 0.3006, 0.3615, 0.2346], ["H", "2a", 0.3637, 0.3477, 0.3994], ["H", "2a", 0.4265, 0.3416, 0.5437], ["H", "2a", 0.439, 0.7783, 0.9815], ["H", "2a", 0.494, 0.998, 0.1266], ["H", "2a", 0.4993, 0.8329, 0.2936]]}}, "notes_on_the_results": {"notes": ["The strongest bonds, judged by their lengths, form separate C₂₂H₁₄ groups, and the shortest contact between those is H–H at 2.13 Å. Between atoms other than H it is C–C at 3.33 Å.", "No moments survive from a start with parallel spins.", "The band gap is direct, at the zone-boundary point k = (0, 0, 0.5). Here k is in the reciprocal axes of the conventional cell."]}, "run_times": {"relaxation_and_ground_state": ["The learned potential PET-MAD, first guess at the structure, which DFT may not use (72 atoms): 45 s on 4 vCPUs (Intel Xeon).", "r²SCAN+rVV10 single point (72 atoms, 12 k-points, spin-polarised): 13 s on 16 vCPUs (AMD EPYC).", "r²SCAN+rVV10 relaxation, 3 runs (72 atoms): from 18 s (18 k-points, 2 steps) to 21 s (12 k-points, 10 steps) on 16 vCPUs, summing to 57 s.", "r²SCAN+rVV10 single point with band energies, 3 runs (72 atoms, 18 k-points): from 33 s (bands at 14 k-points) to 47 s (bands at 23 k-points) on 16 vCPUs, summing to 2.1 min.", "Together these used 56 vCPU-minutes."]}}